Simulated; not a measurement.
{"formula": "C7H4OBr2", "space_group": "P2_1/m", "property": "spin–orbit splittings at the band edges", "method": {"name": "r²SCAN with spin–orbit coupling", "program": "dft", "known_error": "In our tests on 11 semiconductors with no atom heavier than tellurium, r²SCAN's split-off energies were typically 5% under the measured ones (in Carrier and Wei, arXiv:cond-mat/0403409), while its gaps are usually too narrow, and its spin splittings have had only one test against measurement (Sakano et al., arXiv:1205.3005)."}, "notes": ["The bands, and so the gap, were made self-consistent with spin–orbit coupling, with no atom moved.", "The crystal has an inversion, which with time reversal keeps every level twofold, so no band's spins are split.", "Coordinates of k are in the reciprocal axes of the conventional cell."], "caution": "The crystal's structure or ground state is in some doubt; see the notes after the results.", "values": {"r²SCAN_gap_without_the_coupling_eV": 1.91, "r²SCAN_gap_with_the_coupling_eV": 1.91, "valence_top_at": "zone-boundary point k = (0.5, 0, 0)", "conduction_bottom_at": "near k = (0.04, 0.01, 0.49)", "valence_spin_splitting_meV": 0, "valence_spin_splitting_coefficient_α_eV_Å": 0, "conduction_spin_splitting_meV": 0, "conduction_spin_splitting_coefficient_α_eV_Å": 0}, "structure": {"cell": {"a": 3.971, "b": 14.714, "c": 6, "beta": 94.76}, "sites": [["C", "2e", 0.1248, 0.25, 0.2063], ["C", "4f", 0.2404, 0.1646, 0.1139], ["C", "4f", 0.4028, 0.1448, 0.928], ["C", "4f", 0.474, 0.7035, 0.2318], ["H", "4f", 0.3584, 0.671, 0.3687], ["H", "4f", 0.4435, 0.0731, 0.8976], ["O", "2e", 0.9406, 0.25, 0.3616], ["Br", "4f", 0.1247, 0.0626, 0.287]], "relaxed_in": "r²SCAN+rVV10", "starting_structure": "a measured one from the Crystallography Open Database"}, "ground_state": {"method": "r²SCAN+rVV10", "program": "dft", "energy_above_hull_meV_per_atom": 331, "magnetic_order": "none"}, "notes_on_the_results": {"notes": ["Without the coupling, neither edge is a threefold level that lies clear of the other bands, so no split-off energy is given.", "The remaining notes are on the crystal's structure and ground state.", "In our tests on crystals of molecules, so narrow a gap in r²SCAN+rVV10 was typically 25 to 40% narrower than HSE06's, which may itself be too narrow."]}, "run_times": {"this_property": ["r²SCAN single point (28 atoms, 30 k-points): 11 s on 4 vCPUs (AMD EPYC).", "r²SCAN single point (28 atoms, 120 k-points): 12 s on 16 vCPUs (AMD EPYC).", "r²SCAN single point with band energies, 2 runs (28 atoms, 30 k-points): 8 s (bands at 20 k-points) and 11 s (bands at 78 k-points) on 16 vCPUs (AMD EPYC).", "r²SCAN+SOC single point with band energies (28 atoms, 30 k-points, with a search for the band edges over many further k-points): 22 s on 16 vCPUs (AMD EPYC).", "Together these used 15 vCPU-minutes."]}}